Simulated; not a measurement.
{"formula": "CuZnGe2O6", "space_group": "C2/c", "property": "effective masses", "method": {"name": "r²SCAN without spin–orbit coupling or phonons, as the bare bands' conductivity masses, averaged over each edge's carriers at 300 K", "program": "The DFT code and BoltzTraP2 26.3.1"}, "notes": ["A carrier's mass is the harmonic mean over directions.", "The distance to the next band is the least at one k-point, among the states within 0.1 eV of the edge.", "The moments are held in their order, which a real crystal may have lost at 300 K. Another order, even of nearly the same energy, can halve or double a heavy mass.", "Values are capped at 50 mₑ. A heavier mass is only rough, and the interpolation's noise can make it far too light.", "Coordinates of k are in the reciprocal axes of the conventional cell.", "The remaining notes are on the crystal's structure and ground state.", "r²SCAN can choose the wrong magnetic order, or give one to a crystal that really has none."], "caution": "Some of these results are doubtful; see the notes after them.", "structure": {"cell": {"a": 9.838, "b": 9.302, "c": 5.139, "beta": 105.72}, "sites": [["Cu", "4e", 0, 0.0956, 0.25], ["Zn", "4e", 0, 0.7392, 0.25], ["Ge", "8f", 0.2009, 0.4079, 0.2856], ["O", "8f", 0.1132, 0.0924, 0.6206], ["O", "8f", 0.1191, 0.2587, 0.1162], ["O", "8f", 0.1439, 0.4362, 0.582]], "relaxed_in": "r²SCAN", "starting_structure": "a calculated one from the Alexandria database"}, "values": {"electron_mass_mₑ": 6.7, "electron_masses_by_direction_mₑ": {"along b": 5.0, "at 16° from the normal to the bc plane": 5.2, "at 16° from c": 18}, "electron_density_of_states_mass_mₑ": 6.8, "effective_density_of_conduction_states_at_300_K_per_cm3": 4.5e+20, "conduction_bottom_at": "zone-boundary point k = (0, 0, 0.5)", "distance_to_the_next_conduction_band_of_its_spin_eV": 0.74, "hole_mass_mₑ": 5.9, "hole_masses_by_direction_mₑ": {"along b": 3.0, "along a": 6.0, "normal to the ab plane": "over 50"}, "hole_density_of_states_mass_mₑ": 7.7, "effective_density_of_valence_states_at_300_K_per_cm3": 5.4e+20, "valence_top_at": "zone-boundary point k = (1, 0, 0)", "distance_to_the_next_valence_band_of_its_spin_eV": 0.5}, "ground_state": {"method": "r²SCAN", "program": "dft", "energy_above_hull_meV_per_atom": 62, "magnetic_order": "antiferromagnetic"}, "notes_on_the_results": {"notes": ["Holes, whose edge lies at the zone-boundary point k = (1, 0, 0): 2.98 mₑ along b, 6.03 along a and 190 normal to the ab plane, with a harmonic mean of 5.92. Their density-of-states mass, with all bands and valleys, is 7.69 mₑ. At the edge's own wavevector, the next band of its spin lies 0.51 eV lower. Among the states within 0.1 eV of the edge, that vertical distance falls to about 0.50 eV.", "HSE06 puts the conduction bottom at Γ, so the electrons' masses may differ from these.", "The gap of these bands, 1.02 eV, is well under HSE06's, 3.50, but HSE06 can overstate the gaps of such compounds, so either may be the nearer.", "The remaining notes are on the crystal's structure and ground state.", "Without a U, the gap in r²SCAN of a compound with moments on an open d shell can be several times too narrow."], "on_the_method": {"known_error": "We have no test on magnets or on bands as narrow as its electrons' and holes', whose masses depend strongly on the functional, and whose real carriers often hop as small polarons."}}, "run_times": {"this_property": ["r²SCAN single point with band energies, 4 runs (20 atoms, 180 k-points, spin-polarised): from 39 s (bands at 84 k-points) to 94 s (bands at 320 k-points) on 16 vCPUs (AMD EPYC), summing to 5.0 min.", "BoltzTraP2, band interpolation and Boltzmann transport (20 atoms, 4 bands, 339 irreducible k-points): 5 s on 4 vCPUs (AMD EPYC).", "Together these used 80 vCPU-minutes."]}}